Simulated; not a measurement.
{"formula": "RhPtSb4", "space_group": "P2_1/c", "property": "electric field gradients and quadrupole couplings", "method": {"name": "r²SCAN", "program": "dft", "known_error": "These runs use's own PAW data, which differ from the ground state's."}, "notes": ["The gradients are for atoms at rest. Vzz is the tensor's principal value of largest size. A coupling is the size of eQVzz/h, for the isotope's tabulated quadrupole moment Q (Stone, IAEA, INDC(NDS)-0833, 2021). A site's number counts its element's sites in the structure's order.", "Spin–orbit coupling is left out, which can move the gradients at and beside Pt and Sb. In our tests it moved some heavy elements' by next to nothing, and Bi's in Bi₂Se₃ by over half.", "We haven't compared a gradient at Pt with measurement, so the known error doesn't cover it."], "caution": "Some of these results are doubtful; see the notes after them.", "values": {"sites": {"Rh": {"Vzz_1e21_V_per_m2": -2.35, "asymmetry": 0.18}, "Pt": {"Vzz_1e21_V_per_m2": -3.61, "asymmetry": 0.39, "Vzz_axis": "at 41° to its shortest bond (to Sb)"}, "Sb1": {"Vzz_1e21_V_per_m2": -9.03, "asymmetry": 0.76, "isotope": "121Sb", "quadrupole_coupling_size_MHz": 119, "highest_NQR_line_MHz": 32.6}, "Sb2": {"Vzz_1e21_V_per_m2": -8.93, "asymmetry": 0.49, "isotope": "121Sb", "quadrupole_coupling_size_MHz": 117, "highest_NQR_line_MHz": 33.7}}}, "structure": {"cell": {"a": 6.472, "b": 6.468, "c": 6.466, "beta": 90.14}, "sites": [["Rh", "2a", 0, 0, 0], ["Pt", "2d", 0.5, 0, 0.5], ["Sb", "4e", 0.1212, 0.1297, 0.3715], ["Sb", "4e", 0.369, 0.6226, 0.376]], "relaxed_in": "r²SCAN", "starting_structure": "a calculated one from the Alexandria database"}, "ground_state": {"method": "r²SCAN", "program": "dft", "energy_above_hull_meV_per_atom": 59, "magnetic_order": "none"}, "notes_on_the_results": {"notes": ["By Löwdin's projections in the DFT code, Pt's d orbitals hold 8.98 electrons, and dxy + dx²−y² − (dxz + dyz)/2 − dz² is −0.08, with z along the axis of Vzz. These counts move charge from anions to cations, so they compare only between sites with like neighbours, and to about 0.03 electron. A positive imbalance makes Vzz more positive, but uneven p orbitals, which aren't counted, often outweigh it.", "The gradient at Pt is what is left of large parts that cancel.", "At Rh, Sb1 and Sb2, a coarser mesh of k-points may change the gradient by up to a quarter, or by 0.04 × 10²¹ V/m² where it is small."]}, "run_times": {"this_property": ["r²SCAN single point with electric field gradients (12 atoms, 686 k-points): 52 s on 16 vCPUs (Intel Xeon).", "r²SCAN single point with electric field gradients on a coarser k-mesh as a check (12 atoms, 320 k-points): 45 s on 4 vCPUs (Intel Xeon).", "r²SCAN single point (12 atoms, 320 k-points): 47 s on 16 vCPUs (Intel Xeon).", "Together these used 29 vCPU-minutes."]}}